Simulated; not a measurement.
{"formula": "CaLaCu2O5", "space_group": "P4/mmm", "property": "orbital make-up of the electronic states", "method": {"name": "r²SCAN, with Löwdin's projections of the states", "program": "our DFT code", "known_error": "In our tests on 61 crystals, our DFT code and VASP agreed within 0.05 eV on a centre and 1 point on a share nine times in ten, but another choice of orbitals often changes a share by 10 to 60% of itself, and typically moves a centre by 0.1 eV, or by 0.3 for an early metal's d and 0.7 for a metal's p."}, "notes": ["Our DFT code projects the states on free atoms' orbitals, made orthogonal by Löwdin's method, and our own script averages over energy, so counts and shares are approximate.", "A shell's centre is the mean energy of the middle 80% of its filled states, over all its element's atoms, and its marks are the means around their 10% and 90% points. Its count includes its share of the bonds, so a formally empty shell has one too.", "What a shell has below the lowest energy that is counted, as in the 2s bands of N, O and F, is left out, so its count can be short.", "Energies are from the Fermi level, and states are counted down to −12 eV. A shell may have gaps between its marks, so its centre is a mean and needn't be a level. Weight in a distant band can pull a mark far out, and the centre too.", "Densities of states are of both spins, and are converged to about 5%, except beside narrow peaks and in dips. Those at the Fermi level are averaged over about 0.1 eV, so beside a steep edge they take in its tail.", "The rest of the states lies in shells that aren't named, such as most elements' outer s, or in no orbital, as between the atoms. Most metals' empty p shells aren't projected on, so their neighbours' counts and shares take in part of that weight.", "The empty d shell of Ca is projected on for the shares, and not for the counts.", "The d shells of Ca and La are wide enough to take in part of the neighbours' states, so their weight in the filled states and at the Fermi level can be too high.", "The f shell of La is empty in the free atom, so its count is mixed in from other states, and its weight in the filled states and at the Fermi level depends much on the projection.", "The remaining notes are on the crystal's structure and ground state.", "Without a U, r²SCAN can turn an insulating oxide or halide with moments into a metal.", "r²SCAN can give a metal moments that are too large, or that the real one lacks, and can choose the wrong order."], "structure": {"cell": {"a": 3.827, "c": 7.058}, "sites": [["Ca", "1a", 0, 0, 0], ["La", "1b", 0, 0, 0.5], ["Cu", "2h", 0.5, 0.5, 0.2205], ["O", "1d", 0.5, 0.5, 0.5], ["O", "4i", 0, 0.5, 0.2196]], "relaxed_in": "r²SCAN", "starting_structure": "a calculated one from the Alexandria database"}, "values": {"filled_shells": {"La 5d": {"electrons_per_atom": 1.1, "centre_eV": -3.34, "lower_mark_eV": -5.6, "upper_mark_eV": -1.6}, "La 4f": {"electrons_per_atom": 0.2, "centre_eV": -2.41, "lower_mark_eV": -5.1, "upper_mark_eV": -1.2}, "Cu 3d": {"electrons_per_atom": 9.1, "centre_eV": -3.29, "lower_mark_eV": -5.5, "upper_mark_eV": -1.3}, "O 2p": {"electrons_per_atom": 5.1, "centre_eV": -3.17, "lower_mark_eV": -5.8, "upper_mark_eV": -1.2}}, "states_at_the_fermi_level_per_eV_per_atom": 0.07, "mean_states_per_eV_per_atom_in_ranges_from_the_fermi_level": {"−1.5 to 0 eV": 0.57, "−0.3 to 0 eV": 0.1, "0 to 0.3 eV": 0.058, "0 to 1.5 eV": 0.17}, "shares_at_the_fermi_level_percent": {"O 2p": 59, "Cu 3d": 34, "Ca 3d": 1, "the rest": 5}, "states_at_the_fermi_level_per_eV_per_atom_of_its_element": {"Ca 3d": 0.009, "La 5d": 0.001, "La 4f": 0.001, "Cu 3d": 0.11, "O 2p": 0.074}}, "ground_state": {"method": "r²SCAN", "program": "our DFT code", "energy_above_hull_meV_per_atom": 57, "magnetic_order": "antiferromagnetic"}, "notes_on_the_results": {"notes": ["Within 1.5 eV of the Fermi level the density of states, per eV and atom and averaged over about 0.1 eV, is highest (1.69) at the lower end of that range. Within 1.5 eV of the Fermi level it is lowest (0.047) at +0.10 eV."]}, "run_times": {"this_property": ["Our DFT code, r²SCAN single point with density of states, 2 runs (18 atoms, 7×7×7 k-mesh, 13×13×13 k-mesh for the density of states, spin-polarised): 68 s to 1.8 min each on 16 vCPUs.", "Of these, the runs added for the analysis of the shells (methods run: r²SCAN) used 29 vCPU-minutes.", "Of these, the runs added for the analysis of the Fermi level (methods run: r²SCAN) used 18 vCPU-minutes.", "A calculation may also rest on runs that weren't added for it."]}}